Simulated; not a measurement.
{"formula": "Sn4AsTe2Se", "space_group": "P2/m", "property": "plasma frequency and Fermi velocity", "method": {"name": "r²SCAN+rVV10", "program": "The DFT code and BoltzTraP2 26.3.1", "known_error": "In our tests on 28 metals, its plasma frequencies missed the measured ones by 13% in the median and were mostly too high, most of all in the magnets Fe and FeSn, at 1.7 and 2.6 times the measured."}, "notes": ["BoltzTraP2 interpolated the bands from 1921 irreducible k-points. The sums over the Fermi surface are at 300 K, without spin–orbit coupling. The plasma frequency is Drude's, unscreened. All electrons are taken to have one mean free path λ, which isn't calculated. Correlations that make electrons heavier are left out."], "values": {"plasma_frequency_eV": 4.11, "rms_fermi_velocity_1e5_m_per_s": 7.37, "resistivity_times_mean_free_path_1e-16_ohm_m2": 23.3, "lowest_plasma_frequency_eV": 3.88, "highest_plasma_frequency_eV": 4.24, "resistivity_times_mean_free_path_along_best_axis_1e-16_ohm_m2": 21.6, "resistivity_times_mean_free_path_along_worst_axis_1e-16_ohm_m2": 26.0}, "structure": {"cell": {"a": 7.442, "b": 4.258, "c": 7.489, "beta": 109.15}, "sites": [["Sn", "2m", 0.2511, 0, 0.7701], ["Sn", "2n", 0.2348, 0.5, 0.2256], ["As", "1a", 0, 0, 0], ["Te", "1f", 0, 0.5, 0.5], ["Te", "1g", 0.5, 0, 0.5], ["Se", "1e", 0.5, 0.5, 0]], "relaxed_in": "r²SCAN+rVV10", "starting_structure": "a calculated one from the Alexandria database"}, "ground_state": {"method": "r²SCAN+rVV10", "program": "dft", "energy_above_hull_meV_per_atom": 41, "magnetic_order": "none"}, "notes_on_the_results": {"notes": ["The plasma frequency is 4.24 eV along b, 4.21 at 4° from [101] and 3.88 at 4° from [10−1], with a root mean square of 4.11. On their own k-mesh, these sums have 0.33 states per eV and atom at the Fermi level.", "The resistivity times λ is 21.6 × 10⁻¹⁶ Ω m² along b, 22.7 at 2° from [101] and 26.0 at 2° from [10−1], with a harmonic mean of 23.3."]}, "run_times": {"this_property": ["r²SCAN+rVV10 single point with band energies, 7 runs (8 atoms, 224 k-points): from 10 s (bands at 320 k-points) to 42 s (bands at 1,921 k-points) on 16 vCPUs (AMD EPYC), summing to 2.1 min.", "BoltzTraP2, band interpolation and Boltzmann transport, 4 runs (8 atoms, 3 bands): from 5 s (275 irreducible k-points) to 18 s (1,921 irreducible k-points) on 4 vCPUs (AMD EPYC), summing to 38 s.", "Together these used 37 vCPU-minutes."]}}